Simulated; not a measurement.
{"formula": "BiCu3S3", "space_group": "P2_12_12_1", "property": "relaxed structure and ground state", "method": {"name": "LDA", "program": "dft", "in_general": "The crystal is relaxed with density functional theory in a plane-wave PAW code, using LDA, the local density approximation, with spin. DFT starts from a learned potential's guess (PET-MAD or PET-OMat) where that lies near the starting structure, and from the starting structure too where the guess goes far. A few collinear magnetic orders are tried wherever a moment survives, and the relaxation keeps the starting symmetry unless such an order lowers it. All this is at 0 K, for perfectly ordered crystals, without zero-point energy, spin–orbit coupling, a Hubbard U or long-range dispersion forces.", "caveats": ["Spin–orbit coupling, which is left out, may narrow or close this gap. In our tests on 266 insulators with bismuth, pooled over methods from PBE and r²SCAN to hybrids and G₀W₀, it took 0.45 eV off the gap in the median, and up to 1.7.", "Its PAW files were made for PBE, and in tests two programs' LDA formation energies typically differed by 0.01 eV per atom, and by 0.02 in oxides."]}, "caution": "Some of these results are doubtful; see the notes after them.", "values": {"volume_Å3_per_atom": 16.96, "density_g_per_cm3": 6.94, "formation_energy_eV_per_atom": -0.252, "band_gap_eV": 0.36, "least_direct_gap_eV": 0.77, "magnetic_order": "none"}, "structure": {"cell": {"a": 6.206, "b": 7.352, "c": 10.406}, "sites": [["Bi", "4a", 0.1021, 0.1486, 0.2629], ["Cu", "4a", -0.0172, 0.5579, 0.5538], ["Cu", "4a", 0.0064, 0.2147, 0.6058], ["Cu", "4a", 0.1085, 0.3896, 0.9228], ["S", "4a", 0.1194, 0.8112, 0.4277], ["S", "4a", 0.1368, 0.8314, 0.0721], ["S", "4a", 0.1514, 0.5439, 0.7423]], "relaxed_in": "LDA", "starting_structure": "a measured one from the Crystallography Open Database", "before_relaxation": {"space_group": "P2_12_12_1", "cell": {"a": 6.716, "b": 7.723, "c": 10.395}, "sites": [["Bi", "4a", 0.1286, 0.1972, 0.256], ["Cu", "4a", 0.0263, 0.5573, 0.5356], ["Cu", "4a", 0.0784, 0.1904, 0.6047], ["Cu", "4a", 0.1376, 0.3518, 0.9017], ["S", "4a", 0.0862, 0.8214, 0.4305], ["S", "4a", 0.0922, 0.8177, 0.0633], ["S", "4a", 0.1092, 0.5542, 0.7462]]}}, "measured": ["Measured at an unlisted temperature: a = 6.716 Å, b = 7.723 Å and c = 10.395 Å (Kocman and Nuffield, Acta Crystallographica B, 1973; COD 9007578). The relaxed volume is 11.9% smaller. In the measured cell, the relaxed fractional coordinates put every atom within 0.52 Å of its measured place."], "notes_on_the_results": {"notes": ["Relaxed BiCu₃S₃: space group P2_12_12_1, 28 atoms in the primitive cell, 16.96 Å³ per atom, 6.94 g/cm³", "Neighbours: Bi has 6 S at 2.64 to 3.14 Å and 1 Cu at 3.03 Å [2 more S at 3.61 to 3.69 Å]. Cu1 has 4 S at 2.22 to 2.46 Å and 3 Cu (1 at 2.52, 1 at 2.58 and 1 at 2.91 Å) [CuS₄, with angles of 92 to 129°]. Cu2 has 4 S (3 at 2.23 to 2.27 and 1 at 2.95 Å), 2 Cu at 2.51 and 2.58 Å and 1 Bi at 3.03 Å [CuS₄, with angles of 84 to 129°]. Cu3 has 3 S (1 at 2.18, 1 at 2.21 and 1 at 2.24 Å) and 3 Cu (1 at 2.51, 1 at 2.52 and 1 at 2.91 Å). S1 has 4 Cu at 2.18 to 2.46 Å and 2 Bi at 2.69 and 3.02 Å. S2 has 3 Cu (1 at 2.23, 1 at 2.25 and 1 at 2.27 Å) and 2 Bi at 2.64 and 3.07 Å. S3 has 4 Cu (3 at 2.21 to 2.24 and 1 at 2.95 Å) and 2 Bi at 2.74 and 3.14 Å. The shortest Bi–Bi distance is 3.90 Å.", "DFT ends in this structure from the starting structure. From a learned potential's guess it ends in another form, which isn't clearly lower.", "Formation energy: −0.252 eV per atom, from rhombohedral Bi (space group R-3m), fcc Cu (space group Fm-3m) and orthorhombic S₈ (space group Fddd).", "Magnetism: no moments survive from a start with parallel spins.", "Band gap (LDA): 0.36 eV, indirect, from Γ to a point near k = (0.5, 0.13, 0.5). The least direct gap is 0.77 eV, at a point near k = (0.17, 0.4, 0). Spin–orbit coupling, which is left out, may narrow or close this gap. In our tests on 266 insulators with bismuth, pooled over methods from PBE and r²SCAN to hybrids and G₀W₀, it took 0.45 eV off the gap in the median, and up to 1.7. Here k is in the reciprocal axes of the conventional cell."]}, "run_times": {"this_calculation": ["The learned potential PET-MAD, first guess at the structure, which DFT may not use (28 atoms): 15 s on 4 vCPUs (Intel Xeon).", "LDA single point, 7 runs (28 atoms): from 14 s (24 k-points, light settings) to 50 s (24 k-points, spin-polarised) on 4 vCPUs (AMD EPYC), summing to 4.6 min.", "LDA single point (28 atoms, 128 k-points): 42 s on 16 vCPUs (AMD EPYC).", "LDA relaxation, 3 runs (28 atoms): from 13 s (54 k-points, 2 steps) to 88 s (24 k-points, 10 steps) on 16 vCPUs, summing to 2.2 min.", "LDA relaxation (28 atoms, 24 k-points, 2 steps): 22 s on 4 vCPUs (AMD EPYC).", "LDA single point with band energies, 2 runs (28 atoms, 48 k-points): 29 s (bands at 44 k-points) and 91 s (bands at 72 k-points) on 16 vCPUs (AMD EPYC).", "LDA single point with band energies, 2 runs (28 atoms, 48 k-points, bands at 7 k-points): 30 to 33 s each on 4 vCPUs (AMD EPYC).", "Together these used 1.7 vCPU-hours."]}}